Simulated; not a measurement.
{"formula": "RuRh2In4", "space_group": "I4/mmm", "property": "plasma frequency and Fermi velocity", "method": {"name": "r²SCAN", "program": "The DFT code and BoltzTraP2 26.3.1", "known_error": "In our tests on 28 metals, its plasma frequencies missed the measured ones by 13% in the median and were mostly too high, most of all in the magnets Fe and FeSn, at 1.7 and 2.6 times the measured."}, "notes": ["BoltzTraP2 interpolated the bands from 2601 irreducible k-points. The sums over the Fermi surface are at 300 K, without spin–orbit coupling. The plasma frequency is Drude's, unscreened. All electrons are taken to have one mean free path λ, which isn't calculated. Correlations that make electrons heavier are left out."], "structure": {"cell": {"a": 6.289, "c": 6.514}, "sites": [["Ru", "2a", 0, 0, 0], ["Rh", "4c", 0, 0.5, 0], ["In", "8f", 0.25, 0.25, 0.25]], "relaxed_in": "r²SCAN", "starting_structure": "a calculated one from the Alexandria database"}, "values": {"plasma_frequency_eV": 4.15, "rms_fermi_velocity_1e5_m_per_s": 5.37, "resistivity_times_mean_free_path_1e-16_ohm_m2": 16.9, "lowest_plasma_frequency_eV": 3.57, "highest_plasma_frequency_eV": 5.12, "resistivity_times_mean_free_path_along_best_axis_1e-16_ohm_m2": 11.0, "resistivity_times_mean_free_path_along_worst_axis_1e-16_ohm_m2": 23.2}, "ground_state": {"method": "r²SCAN", "program": "dft", "energy_above_hull_meV_per_atom": 28, "magnetic_order": "none"}, "notes_on_the_results": {"notes": ["The plasma frequency is 3.57 eV in the ab plane and 5.12 along c, with a root mean square of 4.15. On their own k-mesh, these sums have 0.42 states per eV and atom at the Fermi level.", "The resistivity times λ is 23.2 × 10⁻¹⁶ Ω m² in the ab plane and 11.0 along c, with a harmonic mean of 16.9."]}, "run_times": {"this_property": ["r²SCAN single point with band energies, 2 runs (7 atoms, 7×7×7 k-mesh): 10 s (bands at 66 k-points) and 19 s (bands at 163 k-points) on 4 vCPUs (AMD EPYC).", "r²SCAN single point with band energies, 8 runs (7 atoms, 7×7×7 k-mesh): from 9 s (bands at 405 k-points) to 18 s (bands at 1,300 k-points) on 16 vCPUs (AMD EPYC), summing to 1.8 min.", "BoltzTraP2, band interpolation and Boltzmann transport, 5 runs (7 atoms, 5 bands): from 7 s (66 irreducible k-points) to 64 s (2,601 irreducible k-points) on 4 vCPUs (AMD EPYC), summing to 1.7 min.", "Together these used 37 vCPU-minutes."]}}